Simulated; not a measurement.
{"formula": "Sr4Hf3IrO12", "space_group": "P-1", "property": "magnetic moments under pressure", "method": {"name": "r²SCAN, from cells of slightly less and more volume with the shape and atoms relaxed, at 0 K", "program": "The DFT code (and the DFT code for the ground state's spin–orbit coupling)", "known_error": "In our tests of r²SCAN on three strongly magnetic metals, the net moment's fall with pressure was within 12% of the measured one in two of them, but three times too small in YFe₂, and in 29 crystals whose d ln m/d ln V was 1 or more, another meta-GGA found no magnetic order in half, and typically differed by a factor of two in the rest."}, "notes": ["The remaining notes are on the crystal's structure and ground state.", "The ground state's two gaps alone don't show whether spin–orbit coupling has inverted the bands.", "Without a U, r²SCAN can turn an insulating oxide or halide with moments into a metal.", "The magnetic orders were compared without spin–orbit coupling, which is strong on Ir, and can change which is lowest.", "r²SCAN can give a metal moments that are too large, or that the real one lacks, and can choose the wrong order."], "caution": "Some of these results are doubtful; see the notes after them.", "values": {"log_moment_slope_with_log_volume": null, "hydrostatic_bulk_modulus_GPa": 172}, "structure": {"cell": {"a": 5.724, "b": 5.728, "c": 8.111, "alpha": 89.91, "beta": 90.11, "gamma": 90.4}, "sites": [["Sr", "2i", 0.0231, 0.5016, 0.2571], ["Sr", "2i", 0.4819, 0.0042, 0.7439], ["Hf", "1a", 0, 0, 0], ["Hf", "1b", 0, 0, 0.5], ["Hf", "1e", 0.5, 0.5, 0], ["Ir", "1h", 0.5, 0.5, 0.5], ["O", "2i", 0.0055, 0.9402, 0.7496], ["O", "2i", 0.2062, 0.2945, 0.9677], ["O", "2i", 0.2387, 0.2722, 0.531], ["O", "2i", 0.2681, 0.7661, 0.4714], ["O", "2i", 0.2946, 0.7943, 0.028], ["O", "2i", 0.4876, 0.4422, 0.2545]], "relaxed_in": "r²SCAN", "starting_structure": "a guess, made by putting other elements into another crystal's structure, and relaxing or resizing it with learned potentials"}, "ground_state": {"method": "r²SCAN", "program": "The DFT code, and the DFT code for spin–orbit coupling, in r²SCAN's locally collinear form", "energy_above_hull_meV_per_atom": 10, "magnetic_order": "ferromagnetic", "kind_of_order_is_decided_in_this_method": false}, "notes_on_the_results": {"notes": ["With 2% less and more volume (steps of 0.02 in ln V), and the shape and atoms relaxed, in the same magnetic order, the pressure changes by +3.60 and −3.30 GPa, which is a bulk modulus of 172 GPa. Each 1% of volume changes a by 0.38%, b by 0.33% and c by 0.29%, and the angles too.", "Its elastic constants didn't settle whether the structure is mechanically stable, and these results are for it with its symmetry kept.", "Spin–orbit coupling may invert the bands, and these values, which leave it out, could then be far off.", "The remaining notes are on the crystal's structure and ground state.", "The magnetic order is undecided, since the lowest states are too close to rank with confidence.", "Spin–orbit coupling takes the ground state's largest spin moment from 0.48 to 0.03 μB.", "The run with the coupling has a gap of 0.09 eV, and the ground state has none without it, where one under 0.05 eV counts as none. The spins' common axis was held where it started, and another may be lower in energy.", "With spin–orbit coupling, Ir's spin density can point many ways within each atom, and r²SCAN has no unique form for that. The run with it takes the locally collinear form, which follows the spin's direction at each point. The gap and Ir's spin can depend strongly on that choice, and on the code. The projected form, which is the DFT code's default and takes only the spin along one axis, tends to give narrower gaps, and the multicollinear form wider ones. None is known to be the most accurate."]}, "run_times": {"this_property": ["r²SCAN relaxation in a fixed cell, 11 runs (20 atoms, 350 k-points, spin-polarised): from 2.3 min (4 steps) to 5.8 min (6 steps) on 16 vCPUs (AMD EPYC), summing to 43 min."]}}